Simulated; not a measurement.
{"formula": "Mn3Co2RuAs3", "space_group": "Amm2", "property": "plasma frequency and Fermi velocity", "method": {"name": "r²SCAN", "program": "The DFT code and BoltzTraP2 26.3.1", "known_error": "In our tests on 28 metals, its plasma frequencies missed the measured ones by 13% in the median and were mostly too high, most of all in the magnets Fe and FeSn, at 1.7 and 2.6 times the measured."}, "notes": ["BoltzTraP2 interpolated the bands from 296 irreducible k-points. The sums over the Fermi surface are at 300 K, without spin–orbit coupling. The plasma frequency is Drude's, unscreened. All electrons are taken to have one mean free path λ, which isn't calculated. Correlations that make electrons heavier are left out.", "These are the figures of the magnetic order that is given, and can change much with that order.", "The remaining notes are on the crystal's structure and ground state.", "r²SCAN puts the magnetic metals Cr, Fe and Co too low in energy beside many of their compounds, so one that has been made can seem unstable, most of all where that element is among its competing phases.", "r²SCAN can give a metal moments that are too large, or that the real one lacks, and can choose the wrong order.", "r²SCAN's large moments on Mn made several metals' volumes over 5% too large in our tests."], "values": {"plasma_frequency_eV": 3.24, "rms_fermi_velocity_1e5_m_per_s": 3.42, "resistivity_times_mean_free_path_1e-16_ohm_m2": 17.1, "lowest_plasma_frequency_eV": 2.51, "highest_plasma_frequency_eV": 3.99, "resistivity_times_mean_free_path_along_best_axis_1e-16_ohm_m2": 11.6, "resistivity_times_mean_free_path_along_worst_axis_1e-16_ohm_m2": 27.5, "spin_polarisation_of_current_percent": 10}, "structure": {"cell": {"a": 3.654, "b": 10.644, "c": 6.345}, "sites": [["Mn", "2a", 0, 0, 0], ["Mn", "4d", 0, 0.209, 0.3759], ["Co", "4e", 0.5, 0.1241, 0.7203], ["Ru", "2b", 0.5, 0, 0.3423], ["As", "2a", 0, 0, 0.6019], ["As", "4e", 0.5, 0.1704, 0.0845]], "relaxed_in": "r²SCAN", "starting_structure": "a calculated one, made by putting other elements into a structure from the Materials Project or the Crystallography Open Database and relaxing it with the learned potential PET-OMat"}, "ground_state": {"method": "r²SCAN", "program": "dft", "energy_above_hull_meV_per_atom": 46, "magnetic_order": "ferromagnetic"}, "notes_on_the_results": {"notes": ["The plasma frequency is 3.99 eV along a, 3.04 along b and 2.51 along c, with a root mean square of 3.24.", "The resistivity times λ is 11.6 × 10⁻¹⁶ Ω m² along a, 19.0 along b and 27.5 along c, with a harmonic mean of 17.1.", "The mean plasma frequency is 2.41 eV for the majority spin and 2.17 eV for the minority spin, which add in squares. In these sums the two spins have 0.27 and 0.20 states per eV and atom, with root-mean-square velocities of 3.37 and 3.49 × 10⁵ m/s. With one relaxation time, the current's spin polarisation is 10%, in favour of the majority spin."]}, "run_times": {"this_property": ["r²SCAN single point with band energies, 3 runs (9 atoms, 720 k-points, spin-polarised): from 26 s (bands at 100 k-points) to 52 s (bands at 320 k-points) on 16 vCPUs (AMD EPYC), summing to 2.1 min.", "BoltzTraP2, band interpolation and Boltzmann transport, 2 runs (9 atoms): 4 s (10 bands, 100 irreducible k-points) and 6 s (11 bands, 296 irreducible k-points) on 4 vCPUs (AMD EPYC).", "Together these used 34 vCPU-minutes."]}}